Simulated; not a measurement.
{"formula": "NiCu2Al6", "space_group": "Immm", "property": "orbital make-up of the electronic states", "method": {"name": "r²SCAN, with Löwdin's projections of the states", "program": "our DFT code", "known_error": "In our tests on 61 crystals, our DFT code and VASP agreed within 0.05 eV on a centre and 1 point on a share nine times in ten, but another choice of orbitals often changes a share by 10 to 60% of itself, and typically moves a centre by 0.1 eV, or by 0.3 for an early metal's d and 0.7 for a metal's p."}, "notes": ["Our DFT code projects the states on free atoms' orbitals, made orthogonal by Löwdin's method, and our own script averages over energy, so counts and shares are approximate.", "A shell's centre is the mean energy of the middle 80% of its filled states, over all its element's atoms, and its marks are the means around their 10% and 90% points. Its count includes its share of the bonds, so a formally empty shell has one too.", "Energies are from the Fermi level, and states are counted down to −12 eV, or −17 for Al 3p. A shell may have gaps between its marks, so its centre is a mean and needn't be a level. Weight in a distant band can pull a mark far out, and the centre too.", "Densities of states are of both spins, and are converged to about 5%, except beside narrow peaks and in dips. Those at the Fermi level are averaged over about 0.1 eV, so beside a steep edge they take in its tail.", "The rest of the states lies in shells that aren't named, such as most elements' outer s, or in no orbital, as between the atoms. Most metals' empty p shells aren't projected on, so their neighbours' counts and shares take in part of that weight."], "values": {"filled_shells": {"Ni 3d": {"electrons_per_atom": 8.9, "centre_eV": -2.41, "lower_mark_eV": -3.5, "upper_mark_eV": -1.3}, "Cu 3d": {"electrons_per_atom": 9.7, "centre_eV": -4.18, "lower_mark_eV": -5.0, "upper_mark_eV": -3.3}, "Al 3p": {"electrons_per_atom": 2.2, "centre_eV": -3.49, "lower_mark_eV": -7.6, "upper_mark_eV": -0.6}}, "states_at_the_fermi_level_per_eV_per_atom": 0.33, "mean_states_per_eV_per_atom_in_ranges_from_the_fermi_level": {"−1.5 to 0 eV": 0.42, "−0.3 to 0 eV": 0.34, "0 to 0.3 eV": 0.31, "0 to 1.5 eV": 0.23}, "shares_at_the_fermi_level_percent": {"Al 3p": 68, "Ni 3d": 10, "Cu 3d": 4, "the rest": 18}, "states_at_the_fermi_level_per_eV_per_atom_of_its_element": {"Ni 3d": 0.29, "Cu 3d": 0.057, "Al 3p": 0.33}}, "structure": {"cell": {"a": 4.034, "b": 5.711, "c": 12.096}, "sites": [["Ni", "2a", 0, 0, 0], ["Cu", "4i", 0, 0, 0.3332], ["Al", "4h", 0, 0.2584, 0.5], ["Al", "8l", 0, 0.246, 0.1632]], "relaxed_in": "r²SCAN", "starting_structure": "a calculated one from the Alexandria database"}, "ground_state": {"method": "r²SCAN", "program": "our DFT code", "energy_above_hull_meV_per_atom": 23, "magnetic_order": "none"}, "notes_on_the_results": {"notes": ["Within 1.5 eV of the Fermi level the density of states, per eV and atom and averaged over about 0.1 eV, is highest (0.52) at −1.35 eV. Within 1.5 eV of the Fermi level it is lowest (0.15) at +1.25 eV."]}, "run_times": {"this_property": ["Our DFT code, r²SCAN single point with density of states (9 atoms, 9×9×9 k-mesh, 17×17×17 k-mesh for the density of states): 44 s on 16 vCPUs (AMD EPYC)."]}}